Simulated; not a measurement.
{"material": "amorphous Al₀.₇Sc₀.₃O₁.₅ on monolayer MoTe₂", "family": "amorphous insulators on monolayer channels", "design": {"channel": "MoTe2", "host": "Al", "guest": "Sc", "share": 0.3, "nitrogen": 0}, "what": "band alignment of amorphous Al₀.₇Sc₀.₃O₁.₅ and monolayer MoTe₂, as the mean of 16 stacks", "method": "A stack is periodic, with one perfect trigonal prismatic sheet of 12 formula units between the two faces of a film of the insulator. The film was melted and quenched alone by the learned potential PET-MAD, with every mass set to 25 u, and four hydrogens on each face, which extra anions balance (two H₂O in an oxide). Restraints kept it within 21 Å, the anions apart, and each hydrogen on an anion near its face. That potential, with D3's dispersion, laid the sheet on the film and set the stack's height. Then r²SCAN+rVV10 relaxed its atoms for up to about eight steps at Γ, and r²SCAN at one other k-point lined up the sheet and the film's middle by the potentials at their atoms. The insulator's edges are medians over 6 cells of the glass alone, which PET-MAD quenched and r²SCAN relaxed. They are from PBE0 with 1/ε∞ of exact exchange, in one snapshot of PET-MAD's zero-point and 300 K vibrations. The sheet is cut from the 2H crystal, as r²SCAN+rVV10 relaxes that. Its edges are the free sheet's in HSE06, each moved as spin–orbit coupling moves r²SCAN's. The code is our DFT code, but for the crystal, the spin–orbit shifts and the glass's ε∞, which are VASP's. VASP is version 6.6.1, in our patched build r9 for the channel, and our patched build r10 for the permittivity. Stacks and cells of the glass are tested by their structures, with limits of our own, and those that fail are left out of the means. A stack fails if its film flew apart in the melt, if its film is polarised, if it holds a molecule of N₂, or if it partly crystallised. A cell of the glass fails for either of the last two reasons, and also counts as partly crystallised if neighbouring cations' bond-order vectors q₆ overlap by over 0.5 on average. One with a bond between two anions is also run in r²SCAN on 2×2×2 k-points, and fails unless it has a gap of at least 0.5 eV there. Any that fail several tests are counted under only one. The method's own check against measurements was made without these tests. A film counts as polarised if its ions' formal charges, such as −2 for O, add up to a dipole of over 15 e Å, or if its potential varies by over 1 eV with depth. That potential is r²SCAN's at the atoms, less the bulk glass's, averaged over each of six layers 3 Å deep, and without the part that the two surfaces share in the median of this design's films. In 1 of the 6 cells of the glass that count, the relaxation stopped with a force of over 0.1 eV/Å left. The largest is 0.20 eV/Å. PET-MAD gives forces in two ways, as the gradient of its energy and by a quicker direct prediction, which needn't agree with it. The glass alone was quenched with the gradient. The stacks, and the glasses in the method's own check against measurements, were quenched with the direct forces. The optical permittivity is from r²SCAN in VASP.", "check_against_measurements": {"summary": "This method failed its check, against 20 barriers for holes by photoemission on MoS₂ and WS₂ of one or more layers. A change of insulator was 1.31 eV off (root mean square), where 0.5 was allowed and predicting no change gives 1.28. The values were 1.0 eV off, and the worst, one each of TiO₂ and ZnO, 2.5 eV. Three changes of channel on silica were 0.95 eV off, against 0.57. Six conduction edges by internal photoemission were from 0.4 eV too low to 1.4 eV too high. These figures are from before hydrogen was tethered to the anions in the melt. The channel's gap, which the barrier for electrons subtracts, is unchecked, as are the density, the permittivity and the bonds.", "properties": {}}, "caveats": ["A stack has a gap if r²SCAN gives it over 0.3 eV at its one k-point. The others are averaged in, and the mean is unsound if they are the majority.", "By our own rule, a cell is partly crystallised if its cations' strongest Bragg peak is over half a perfect crystal's. Glassy ones have 0.15 to 0.4 of it, and some lie between.", "The hybrid's gaps of these glasses can miss those of real films by about 2 eV either way. Silica's is 9.9 eV against a measured 8.9 (Afanas'ev and Stesmans, 2000).", "The quick quench leaves defects in some films, such as molecules of water, or silicon with under four anions."], "caution": "Some of these results are doubtful; see the notes after them.", "percent_of_stacks_with_a_gap": 100.0, "channel_gap_ev": 1.373, "values": {"electron_barrier_ev": 1.869, "hole_barrier_ev": 3.482, "insulator_gap_ev": 6.725, "density_g_cm3": 3.174, "optical_permittivity": 3.107}, "standard_errors_of_sampling": {"electron_barrier_ev": 0.122, "hole_barrier_ev": 0.133, "insulator_gap_ev": 0.132, "density_g_cm3": 0.047, "optical_permittivity": 0.043}, "standard_deviation_between_stacks_ev": 0.428, "with_the_glass_edges_from": {"r2scan": {"electron_barrier_ev": 1.084, "hole_barrier_ev": 1.982}, "hse06": {"electron_barrier_ev": 1.386, "hole_barrier_ev": 2.78}, "dielectric_dependent_pbe0_at_rest": {"electron_barrier_ev": 2.0, "hole_barrier_ev": 3.632}}, "tests_of_the_structures": {"stacks": {"calculated": 16, "passed": 16}, "cells_of_the_glass": {"calculated": 6, "passed": 6}}, "estimate_for_four_sheets": {"how": "No such stack was calculated. Four free sheets' edges are placed by the potentials at their outermost sheet's atoms, in the monolayer's line-up. They are from a 6×6 k-mesh, which can widen the gap by about 0.1 eV.", "electron_barrier_ev": 1.889, "hole_barrier_ev": 3.475, "channel_gap_ev": 1.36}, "definitions": "The barrier for holes is the channel's valence edge less the insulator's, and that for electrons is the insulator's conduction edge less the channel's. By our own rule, the glass's valence edge passes over one filled level for every 20 anions, which in oxides usually puts it 0.2 to 0.7 eV under the highest, and with nitrogen can put it further. Its conduction edge passes over up to as many empty levels that are spread over fewer than ten atoms.", "notes_on_the_results": {"caveats": ["The barriers rest on the dipoles of the film's faces, which the potential and the assumed amount of hydrogen set, and the standard errors leave that out. The potential feels no long-range field, and nothing keeps a film unpolarised. So a stack's barriers are for the film's middle, between faces whose own can differ by up to 1 eV in the stacks that count. An insulator that is grown on a sheet may meet it quite differently, and its screening of the sheet's gap isn't included."]}, "run_times": ["r²SCAN and HSE06 on the channel in our DFT code, 2 runs (3 to 12 atoms): 17 to 235 s each on 16 vCPUs (AMD EPYC, Intel Xeon).", "melt and quench of the film with PET-MAD, 16 runs (172 atoms): 2,615 to 3,579 s each on 4 vCPUs (AMD EPYC).", "relaxation of the sheet on the film with PET-MAD and D3, 16 runs (208 atoms): 387 to 1,013 s each on 4 vCPUs (AMD EPYC, Intel Xeon).", "r²SCAN+rVV10 relaxation of the stack in our DFT code, 16 runs (208 atoms): 104 to 449 s each on 16 vCPUs (AMD EPYC, Intel Xeon).", "melt, quench and vibrations of the glass with PET-MAD, on its energy's gradient, 6 runs (115 atoms): 3,943 to 4,009 s each on 4 vCPUs (AMD EPYC).", "r²SCAN relaxation of the glass in our DFT code, 6 runs (115 atoms): 74 to 357 s each on 16 vCPUs (AMD EPYC, Intel Xeon).", "levels of the glass in our DFT code, once with HSE06 and twice with dielectric-dependent PBE0, 6 runs (115 atoms): 177 to 557 s each on 16 vCPUs (AMD EPYC, Intel Xeon)."]}